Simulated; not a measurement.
{"material": "amorphous Hf₀.₈Al₀.₂O₁.₉ on monolayer MoTe₂", "family": "amorphous insulators on monolayer channels", "design": {"channel": "MoTe2", "host": "Hf", "guest": "Al", "share": 0.2, "nitrogen": 0}, "what": "one cell of amorphous Hf₀.₈Al₀.₂O₁.₉", "formula": "Al8Hf32O76", "method": "Quenched from the melt with the learned potential PET-MAD, which also gave the vibrations, and relaxed with its cell in r²SCAN (our DFT code). The gap with vibrations is from one snapshot, so its difference from the gap at rest is noisy. A gap is at Γ. It passes over one filled level for every 20 anions, and up to as many empty ones that are spread over fewer than ten atoms. The optical permittivity is from r²SCAN in VASP.", "check_against_measurements": {"summary": "This method failed its check, against 20 barriers for holes by photoemission on MoS₂ and WS₂ of one or more layers. A change of insulator was 1.31 eV off (root mean square), where 0.5 was allowed and predicting no change gives 1.28. The values were 1.0 eV off, and the worst, one each of TiO₂ and ZnO, 2.5 eV. Three changes of channel on silica were 0.95 eV off, against 0.57. Six conduction edges by internal photoemission were from 0.4 eV too low to 1.4 eV too high. These figures are from before hydrogen was tethered to the anions in the melt. The channel's gap, which the barrier for electrons subtracts, is unchecked, as are the density, the permittivity and the bonds.", "properties": {}}, "caveats": ["By our own rule, a cell is partly crystallised if its cations' strongest Bragg peak is over half a perfect crystal's. Glassy ones have 0.15 to 0.4 of it, and some lie between.", "The hybrid's gaps of these glasses can miss those of real films by about 2 eV either way. Silica's is 9.9 eV against a measured 8.9 (Afanas'ev and Stesmans, 2000)."], "quench_ps": 14.7, "partly_crystallised": false, "density_g_cm3": 7.856, "optical_permittivity_zz": 3.791, "gap_ev": {"r2scan": 4.603, "hse06": 5.686, "dielectric_dependent_pbe0": 6.573, "dielectric_dependent_pbe0_with_vibrations": 6.382}, "cations": {"Al": {"anions_around": 4.25, "median_bond_angstrom": 1.78}, "Hf": {"anions_around": 6.25, "median_bond_angstrom": 2.112}}, "largest_force_left_ev_angstrom": 0.019, "structure_from_learned_potential": {"lattice_angstrom": [[11.477, 0.0, 0.0], [0.0, 11.477, 0.0], [0.0, 0.0, 11.477]], "sites_fractional": [["O", 0.1512, 0.9617, 0.3769], ["Al", 0.1158, 0.2766, 0.8576], ["O", 0.9841, 0.8923, 0.2118], ["O", 0.0131, 0.4976, 0.4021], ["Hf", 0.8681, 0.5741, 0.0301], ["O", 0.6974, 0.9823, 0.5821], ["Hf", 0.1556, 0.7279, 0.761], ["O", 0.7489, 0.7824, 0.3362], ["Hf", 0.2666, 0.4853, 0.6684], ["O", 0.7729, 0.6414, 0.8747], ["O", 0.3314, 0.438, 0.2841], ["Hf", 0.0549, 0.042, 0.2551], ["O", 0.4349, 0.4957, 0.5827], ["Hf", 0.7166, 0.8111, 0.9435], ["O", 0.9549, 0.4928, 0.8844], ["O", 0.2114, 0.8048, 0.1163], ["Hf", 0.493, 0.6752, 0.6671], ["Hf", 0.2902, 0.0547, 0.4463], ["O", 0.5693, 0.7086, 0.963], ["Hf", 0.1421, 0.6234, 0.4447], ["O", 0.1558, 0.4172, 0.8058], ["O", 0.5658, 0.9261, 0.4273], ["O", 0.35, 0.2583, 0.146], ["O", 0.4019, 0.0611, 0.3068], ["O", 0.6642, 0.5784, 0.1023], ["Hf", 0.2211, 0.9368, 0.0169], ["O", 0.5029, 0.1637, 0.8412], ["O", 0.1404, 0.6048, 0.2613], ["Hf", 0.688, 0.8112, 0.4942], ["O", 0.6209, 0.1476, 0.3847], ["O", 0.0407, 0.7552, 0.4373], ["Hf", 0.4603, 0.9742, 0.8309], ["O", 0.1324, 0.6036, 0.627], ["O", 0.312, 0.6685, 0.4119], ["O", 0.921, 0.3332, 0.675], ["O", 0.9376, 0.0487, 0.407], ["O", 0.3451, 0.9036, 0.4933], ["Hf", 0.0243, 0.9093, 0.5019], ["Hf", 0.4715, 0.2346, 0.2849], ["O", 0.7797, 0.1247, 0.7501], ["O", 0.3291, 0.2422, 0.4295], ["Hf", 0.4606, 0.2969, 0.5666], ["Hf", 0.8702, 0.2741, 0.0771], ["O", 0.5497, 0.1138, 0.154], ["Al", 0.1064, 0.4995, 0.933], ["Al", 0.5846, 0.0581, 0.5085], ["Hf", 0.8, 0.157, 0.337], ["O", 0.6168, 0.9683, 0.9103], ["O", 0.7552, 0.4714, 0.4102], ["O", 0.777, 0.299, 0.2352], ["O", 0.3438, 0.3149, 0.7045], ["Al", 0.3559, 0.2106, 0.8181], ["O", 0.0406, 0.5561, 0.074], ["O", 0.7891, 0.8645, 0.7905], ["Hf", 0.9775, 0.1871, 0.5944], ["Al", 0.8058, 0.9847, 0.6945], ["O", 0.3116, 0.0659, 0.7676], ["O", 0.8691, 0.5376, 0.2105], ["O", 0.4509, 0.8121, 0.2639], ["O", 0.5531, 0.5592, 0.7705], ["Al", 0.4069, 0.7927, 0.4138], ["Hf", 0.6768, 0.0556, 0.0488], ["O", 0.7495, 0.1962, 0.9812], ["Hf", 0.545, 0.9664, 0.2588], ["Hf", 0.2108, 0.6363, 0.1038], ["O", 0.7874, 0.4196, 0.0406], ["O", 0.9909, 0.72, 0.7838], ["O", 0.5513, 0.3628, 0.1897], ["O", 0.8598, 0.8202, 0.5646], ["O", 0.1472, 0.0841, 0.5628], ["O", 0.8421, 0.2469, 0.4838], ["O", 0.4537, 0.1145, 0.5604], ["O", 0.61, 0.2758, 0.6422], ["Hf", 0.1483, 0.016, 0.7255], ["Hf", 0.179, 0.2551, 0.1088], ["O", 0.8091, 0.9482, 0.0316], ["O", 0.9544, 0.01, 0.6491], ["O", 0.171, 0.1816, 0.2818], ["O", 0.8586, 0.5401, 0.6436], ["O", 0.065, 0.2935, 0.4923], ["Hf", 0.8403, 0.7091, 0.7048], ["O", 0.1776, 0.6392, 0.9215], ["Hf", 0.6992, 0.4658, 0.2436], ["Al", 0.8691, 0.4438, 0.7669], ["O", 0.7329, 0.0143, 0.2388], ["Hf", 0.6227, 0.5277, 0.9159], ["O", 0.2461, 0.2266, 0.9254], ["Hf", 0.4292, 0.5257, 0.4019], ["O", 0.2389, 0.4607, 0.4939], ["O", 0.6717, 0.7133, 0.64], ["O", 0.1429, 0.0729, 0.0915], ["O", 0.4971, 0.4171, 0.9591], ["Hf", 0.1838, 0.3373, 0.3745], ["O", 0.3859, 0.6086, 0.1075], ["O", 0.0685, 0.1716, 0.7613], ["Hf", 0.4034, 0.4241, 0.102], ["O", 0.1598, 0.8942, 0.8611], ["O", 0.5146, 0.3628, 0.4132], ["O", 0.2278, 0.4387, 0.042], ["O", 0.1372, 0.8615, 0.6377], ["Hf", 0.886, 0.4255, 0.5039], ["O", 0.7307, 0.4, 0.822], ["O", 0.3219, 0.641, 0.7261], ["Al", 0.0181, 0.5104, 0.2378], ["O", 0.0314, 0.286, 0.9903], ["O", 0.0824, 0.3679, 0.2199], ["Hf", 0.5362, 0.698, 0.1439], ["O", 0.3845, 0.9478, 0.9805], ["O", 0.8284, 0.7397, 0.0681], ["O", 0.5522, 0.5804, 0.2878], ["Hf", 0.6658, 0.2374, 0.7975], ["O", 0.5173, 0.7107, 0.4885], ["O", 0.6204, 0.8611, 0.124], ["Hf", 0.8212, 0.8591, 0.1966], ["O", 0.9242, 0.15, 0.1953], ["O", 0.4717, 0.837, 0.7352]]}, "structure_after_r2scan": {"lattice_angstrom": [[11.276, 0.055, 0.287], [0.055, 11.738, 0.042], [0.287, 0.042, 11.415]], "sites_fractional": [["O", 0.1559, 0.9694, 0.3787], ["Al", 0.1144, 0.2791, 0.8564], ["O", 0.0167, 0.9086, 0.1642], ["O", 0.0076, 0.5007, 0.4052], ["Hf", 0.8641, 0.5756, 0.0346], ["O", 0.6939, 0.9789, 0.5854], ["Hf", 0.1534, 0.729, 0.7586], ["O", 0.7755, 0.7956, 0.3336], ["Hf", 0.2666, 0.4854, 0.6606], ["O", 0.7697, 0.6445, 0.8757], ["O", 0.3312, 0.427, 0.2785], ["Hf", 0.0628, 0.0486, 0.2569], ["O", 0.4346, 0.4782, 0.5746], ["Hf", 0.7172, 0.8111, 0.9496], ["O", 0.9532, 0.4955, 0.8869], ["O", 0.2273, 0.7861, 0.1144], ["Hf", 0.4914, 0.6977, 0.6723], ["Hf", 0.2948, 0.0543, 0.4538], ["O", 0.5639, 0.7143, 0.9687], ["Hf", 0.1388, 0.6231, 0.4415], ["O", 0.1535, 0.4167, 0.8011], ["O", 0.5797, 0.9296, 0.4188], ["O", 0.3536, 0.2552, 0.1391], ["O", 0.4053, 0.0598, 0.3085], ["O", 0.6691, 0.5808, 0.0996], ["Hf", 0.1818, 0.921, 0.0306], ["O", 0.495, 0.1621, 0.8448], ["O", 0.1443, 0.5976, 0.2587], ["Hf", 0.6969, 0.8152, 0.4907], ["O", 0.6226, 0.1478, 0.39], ["O", 0.0554, 0.7643, 0.43], ["Hf", 0.4502, 0.9787, 0.8507], ["O", 0.1308, 0.6063, 0.6238], ["O", 0.3165, 0.6631, 0.4141], ["O", 0.9108, 0.3321, 0.6841], ["O", 0.9272, 0.0228, 0.3895], ["O", 0.3473, 0.9028, 0.4955], ["Hf", 0.0233, 0.9105, 0.5035], ["Hf", 0.4722, 0.2312, 0.2763], ["O", 0.7515, 0.1228, 0.7658], ["O", 0.3307, 0.2396, 0.4256], ["Hf", 0.4683, 0.2938, 0.5605], ["Hf", 0.8697, 0.2751, 0.0832], ["O", 0.5544, 0.1115, 0.1519], ["Al", 0.1064, 0.4978, 0.9314], ["Al", 0.5834, 0.0518, 0.5085], ["Hf", 0.8004, 0.153, 0.3404], ["O", 0.6067, 0.9636, 0.9273], ["O", 0.7536, 0.4586, 0.4149], ["O", 0.7733, 0.2947, 0.2441], ["O", 0.3388, 0.3087, 0.6948], ["Al", 0.3506, 0.2058, 0.8073], ["O", 0.0405, 0.5533, 0.0752], ["O", 0.7832, 0.8646, 0.7892], ["Hf", 0.9797, 0.1916, 0.6062], ["Al", 0.7912, 0.9915, 0.7032], ["O", 0.3047, 0.0636, 0.7675], ["O", 0.8656, 0.5417, 0.218], ["O", 0.4522, 0.8115, 0.2671], ["O", 0.5408, 0.5726, 0.7704], ["Al", 0.4041, 0.788, 0.4169], ["Hf", 0.6882, 0.0592, 0.0427], ["O", 0.753, 0.2043, 0.9836], ["Hf", 0.5484, 0.9619, 0.254], ["Hf", 0.2174, 0.6252, 0.0961], ["O", 0.7928, 0.4196, 0.0589], ["O", 0.9874, 0.7155, 0.7873], ["O", 0.5537, 0.362, 0.1793], ["O", 0.8677, 0.8169, 0.5624], ["O", 0.1435, 0.0875, 0.569], ["O", 0.8511, 0.2353, 0.4853], ["O", 0.452, 0.1134, 0.5631], ["O", 0.6094, 0.2864, 0.6506], ["Hf", 0.1407, 0.0145, 0.734], ["Hf", 0.1805, 0.2546, 0.1043], ["O", 0.8184, 0.9482, 0.0192], ["O", 0.941, 0.0179, 0.6484], ["O", 0.1689, 0.185, 0.2819], ["O", 0.8616, 0.5408, 0.6444], ["O", 0.0647, 0.3019, 0.5013], ["Hf", 0.8406, 0.71, 0.7027], ["O", 0.1797, 0.6344, 0.9145], ["Hf", 0.6994, 0.4611, 0.2461], ["Al", 0.8695, 0.45, 0.7709], ["O", 0.7386, 0.0166, 0.2256], ["Hf", 0.6158, 0.5395, 0.9091], ["O", 0.245, 0.2323, 0.9207], ["Hf", 0.4214, 0.5112, 0.3976], ["O", 0.2379, 0.462, 0.4866], ["O", 0.6745, 0.7173, 0.6398], ["O", 0.1509, 0.0804, 0.0902], ["O", 0.5103, 0.4041, 0.9448], ["Hf", 0.1848, 0.3362, 0.3715], ["O", 0.3961, 0.5931, 0.1055], ["O", 0.0618, 0.1703, 0.7719], ["Hf", 0.4094, 0.4148, 0.09], ["O", 0.1424, 0.891, 0.8655], ["O", 0.52, 0.3572, 0.4006], ["O", 0.2329, 0.4368, 0.034], ["O", 0.1322, 0.867, 0.6413], ["Hf", 0.8834, 0.4198, 0.5082], ["O", 0.7275, 0.4123, 0.8293], ["O", 0.3201, 0.6424, 0.7101], ["Al", 0.0169, 0.5097, 0.239], ["O", 0.0321, 0.2936, 0.9931], ["O", 0.0817, 0.3686, 0.2227], ["Hf", 0.5366, 0.6945, 0.1491], ["O", 0.35, 0.9512, 0.9873], ["O", 0.8416, 0.7434, 0.0661], ["O", 0.5535, 0.579, 0.2932], ["Hf", 0.6525, 0.2528, 0.8093], ["O", 0.5221, 0.7278, 0.4952], ["O", 0.6355, 0.8499, 0.1304], ["Hf", 0.8425, 0.8689, 0.1855], ["O", 0.9314, 0.1542, 0.1981], ["O", 0.4635, 0.8454, 0.7506]]}, "run_times": ["r²SCAN and HSE06 on the channel in our DFT code, 2 runs (3 to 12 atoms): 17 to 235 s each on 16 vCPUs (AMD EPYC, Intel Xeon).", "melt, quench and vibrations of the glass with PET-MAD, 6 runs (116 atoms): 1,861 to 2,797 s each on 4 vCPUs (AMD EPYC).", "r²SCAN relaxation of the glass in our DFT code, 6 runs (116 atoms): 190 to 754 s each on 16 vCPUs (AMD EPYC, Intel Xeon).", "levels of the glass in our DFT code, once with HSE06 and twice with dielectric-dependent PBE0, 6 runs (116 atoms): 586 to 992 s each on 16 vCPUs (AMD EPYC, Intel Xeon).", "melt and quench of the film with PET-MAD, 16 runs (157 atoms): 2,080 to 4,168 s each on 4 vCPUs (AMD EPYC).", "relaxation of the sheet on the film with PET-MAD and D3, 16 runs (193 atoms): 593 to 836 s each on 4 vCPUs (AMD EPYC).", "r²SCAN+rVV10 relaxation of the stack in our DFT code, 16 runs (193 atoms): 154 to 281 s each on 16 vCPUs (AMD EPYC, Intel Xeon)."]}